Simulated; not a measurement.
{"formula": "AgGaO2", "space_group": "R-3m", "property": "Seebeck coefficient against doping and temperature", "of": {"carriers": "electrons"}, "method": {"name": "Boltzmann equation at a constant relaxation time, on r²SCAN's bands with spin–orbit coupling", "program": "The DFT code and BoltzTraP2 26.3.1", "known_error": "In our only tests with gaps over 1 eV in r²SCAN, on three oxides and TiCoSb, whose gaps reach 2.2 eV, it fell short of all 14 measured coefficients, typically by a third."}, "notes": ["BoltzTraP2 interpolated the bands from 529 k-points that symmetry leaves distinct, and misses further points near the edges by about 1 meV.", "Each mass is that of one parabolic band with as many electrons and the same conductivity or Seebeck coefficient. Those are of the electrons alone, and count the undoped crystal's own among them.", "The values without an axis are for grains of all orientations side by side.", "While one sign of carrier conducts, the coefficient depends on how the relaxation time changes with energy, and not on its length. The second set of values has scattering in proportion to the density of states, which in doped crystals missed measurements by more, nearly always falling short, and sometimes had the wrong sign.", "The highest power factor is sought among the dopings of 10¹⁷ to 10²¹ per cm³ that give the coefficient the carriers' own sign, and leave the Fermi level within 0.5 eV of the gap.", "Doping only moves the Fermi level in the static crystal's bands, which is crude at 10²¹ per cm³. Phonon drag and polarons are left out, and whether the crystal can be so doped or so heated isn't calculated.", "The remaining notes are on the crystal's structure and ground state.", "r²SCAN puts Cu's and Ag's filled d levels too high, so such a compound's gap is typically 0.8 to 1.5 eV too narrow, and can close."], "caution": "Some of these results are doubtful; see the notes after them.", "structure": {"cell": {"a": 2.984, "c": 18.626}, "sites": [["Ag", "3a", 0, 0, 0], ["Ga", "3b", 0, 0, 0.5], ["O", "6c", 0, 0, 0.1128]], "relaxed_in": "r²SCAN", "starting_structure": "a calculated one from the Open Quantum Materials Database"}, "values": {"net_doping_per_cm3": [1e+18, 1e+19, 1e+20, 1e+21], "seebeck_coefficient_microvolt_per_K": {"300 K": [-367, -180, -54, null], "600 K": [-458, -265, -102, null], "900 K": [-491, -318, -142, null]}, "seebeck_coefficient_with_scattering_by_density_of_states_microvolt_per_K": {"300 K": [-316, -138, -31, null], "600 K": [-406, -215, -64, null], "900 K": [-455, -264, -94, null]}, "seebeck_coefficient_by_axis_microvolt_per_K": {"a": {"300 K": [-366, -179, -52, null], "600 K": [-456, -262, -99, null], "900 K": [-479, -314, -137, null]}, "c": {"300 K": [-368, -182, -55, null], "600 K": [-461, -267, -105, null], "900 K": [-504, -321, -145, null]}}, "conductivity_over_relaxation_time_1e18_per_ohm_m_s": {"300 K": [0.077, 0.77, 7.0, null], "600 K": [0.074, 0.74, 6.9, null], "900 K": [0.075, 0.71, 6.7, null]}, "conductivity_over_relaxation_time_by_axis_1e18_per_ohm_m_s": {"a": {"300 K": [0.059, 0.58, 5.2, null], "600 K": [0.055, 0.55, 5.0, null], "900 K": [0.055, 0.52, 4.8, null]}, "c": {"300 K": [0.12, 1.1, 11, null], "600 K": [0.11, 1.1, 11, null], "900 K": [0.11, 1.1, 10, null]}}, "undoped_seebeck_coefficient_microvolt_per_K": {"600 K": -407, "900 K": -267}, "undoped_seebeck_coefficient_with_scattering_by_density_of_states_microvolt_per_K": {"600 K": -884, "900 K": -584}, "undoped_seebeck_coefficient_by_axis_microvolt_per_K": {"a": {"600 K": -249, "900 K": -140}, "c": {"600 K": -600, "900 K": -422}}, "undoped_conductivity_over_relaxation_time_1e18_per_ohm_m_s": {"600 K": 0.00032, "900 K": 0.019}, "undoped_conductivity_over_relaxation_time_by_axis_1e18_per_ohm_m_s": {"a": {"600 K": 0.00027, "900 K": 0.016}, "c": {"600 K": 0.00044, "900 K": 0.026}}, "undoped_carriers_of_each_sign_per_cm3": {"600 K": 3300000000000000.0, "900 K": 2e+17}, "fermi_level_above_the_conduction_band_bottom_eV": {"300 K": [-0.04, 0.03, 0.19, null], "600 K": [-0.15, -0.02, 0.18, null], "900 K": [-0.27, -0.08, 0.16, null]}, "conductivity_mass_in_electron_masses": {"300 K": [0.36, 0.37, 0.4, null], "600 K": [0.38, 0.38, 0.41, null], "900 K": [0.4, 0.4, 0.42, null]}, "seebeck_mass_in_electron_masses": {"300 K": [0.37, 0.38, 0.39, null], "600 K": [0.38, 0.38, 0.4, null], "900 K": [0.39, 0.39, 0.4, null]}, "highest_power_factor_over_relaxation_time_1e10_W_per_m_K2_s": {"300 K": 2.6, "600 K": 7.4, "900 K": 13}, "doping_at_that_power_factor_per_cm3": {"300 K": 2e+19, "600 K": 6e+19, "900 K": 1e+20}, "seebeck_coefficient_at_that_power_factor_microvolt_per_K": {"300 K": -135, "600 K": -131, "900 K": -132}, "gap_of_these_bands_eV": 1.09}, "ground_state": {"method": "r²SCAN", "program": "dft", "energy_above_hull_meV_per_atom": 0, "magnetic_order": "none"}, "notes_on_the_results": {"notes": ["The undoped crystal's own electrons and holes change the coefficient by 10 μV/K or more up to 10¹⁸ per cm³ at 900 K, and the second set's often at heavier doping and lower temperature too. Those values hang on the gap, and on giving electrons and holes the same relaxation time. r²SCAN usually makes a gap too narrow. HSE06 gives these bands a gap of 2.01 eV.", "The bands have a gap of 1.09 eV, against a gap of 1.10 eV without spin–orbit coupling.", "Within 0.3 eV of their bottom, the conduction bands have minima at Γ (one valley).", "The undoped values hang on the gap, and the coefficient above all on the assumption that electrons and holes have the same relaxation time. At 600 K they hold only for a perfect crystal, since a real one's defects can outnumber so few carriers. At 600 K the coefficient can be tens of μV/K off, since the sums count no state over 18 kT from the Fermi level. At 300 K the gap is too wide for the sums to give them.", "A null Seebeck coefficient at one doping is where the Fermi level would lie over 0.5 eV beyond the gap, which wasn't calculated."]}, "run_times": {"this_property": ["r²SCAN+SOC single point with band energies (4 atoms, 256 k-points, bands at 88 k-points): 12 s on 4 vCPUs (AMD EPYC).", "r²SCAN+SOC single point with band energies, 2 runs (4 atoms, 256 k-points): 9 s (bands at 224 k-points) and 11 s (bands at 257 k-points) on 16 vCPUs (AMD EPYC).", "BoltzTraP2, band interpolation and Boltzmann transport (4 atoms, 3 bands, 529 irreducible k-points): 8 s on 4 vCPUs (AMD EPYC).", "BoltzTraP2, band interpolation and search for valleys (4 atoms, 3 bands, 529 irreducible k-points): 7 s on 4 vCPUs (AMD EPYC).", "Together these used 7.1 vCPU-minutes."]}}